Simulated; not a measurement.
{"formula": "AsS", "space_group": "Pbcn", "property": "relaxed structure and formation energy", "method": {"name": "r²SCAN+rVV10", "program": "dft", "known_error": "On layered crystals in our tests, it missed measured formation enthalpies by 0.08 eV per atom and volumes by 1.9% on average. Its competing phases and elements may have used any of our builds. Put on one zero, their energies agreed within 0.13 meV per atom in nine of ten, but about one magnetic run in fifty ended in another state."}, "notes": ["The hull is built from a list of measured and predicted phases of these elements, in the same method. Most of those were relaxed by a learned potential and then loosely by DFT, which in a few left the potential's cell as it was.", "A label such as As1 counts that element's sites, in the structure's order.", "The formation energy is relative to grey As and orthorhombic S₈."], "caution": "Some of these results are doubtful; see the notes after them.", "structure": {"cell": {"a": 7.481, "b": 10.343, "c": 18.463}, "sites": [["As", "8d", 0.1215, 0.1419, 0.202], ["As", "8d", 0.1283, 0.3723, 0.7936], ["As", "8d", 0.13, 0.0904, 0.9069], ["As", "8d", 0.1363, 0.393, 0.0338], ["S", "8d", 0.1124, 0.3903, 0.5431], ["S", "8d", 0.1161, 0.0672, 0.666], ["S", "8d", 0.1339, 0.1153, 0.4487], ["S", "8d", 0.1354, 0.4175, 0.3257]], "relaxed_in": "r²SCAN+rVV10", "before_relaxation": {"source": "a calculated one from the Open Quantum Materials Database", "space_group": "Pbcn", "cell": {"a": 7.587, "b": 10.618, "c": 18.523}, "sites": [["As", "8d", 0.1213, 0.1371, 0.2016], ["As", "8d", 0.1284, 0.3775, 0.7945], ["As", "8d", 0.1313, 0.0884, 0.9114], ["As", "8d", 0.1355, 0.3978, 0.0379], ["S", "8d", 0.1126, 0.389, 0.5413], ["S", "8d", 0.1143, 0.0675, 0.6636], ["S", "8d", 0.1367, 0.1154, 0.4504], ["S", "8d", 0.1366, 0.4159, 0.3278]]}}, "values": {"formation_energy_eV_per_atom": -0.138, "energy_above_hull_meV_per_atom": 24, "cohesive_energy_eV_per_atom": 3.21, "band_gap_eV": 0.75, "gap_is_direct": false, "least_direct_gap_eV": 0.77, "density_g_per_cm3": 3.98, "volume_Å3_per_atom": 22.32, "magnetic_order": "none", "dimensions_of_bonding": 2, "is_polar": false, "nearest_neighbours_Å": {"As–S": 2.25}, "neighbours": {"As1 and As2": "1 S at 2.25 to 2.26 Å and 2 As at 2.50 to 2.54 Å", "As3 and As4": "3 S at 2.25 to 2.34 Å [AsS₃ trigonal pyramid]", "S1, S2, S3 and S4": "2 As at 2.25 to 2.34 Å (90 to 107° apart)"}, "lowest_mixture_of_other_formulas": [{"formula": "As8S9", "space_group": "P2/c", "share_of_atoms": 0.944, "formation_energy_eV_per_atom": -0.16, "structure_is_from": "the Materials Project"}, {"formula": "As", "share_of_atoms": 0.056}], "energy_above_that_mixture_meV_per_atom": 13}, "measured": ["Measured on AsS (P21/c): band gap 2.4 eV (single crystal, photoconductivity threshold).", "Measured on As4S4 (α-realgar, P21/c): band gap 2.4 eV.", "Measured on AsS (realgar, P21/c): band gap 2.5 eV.", "Measured on As4S4 (P21/c): density 3.5 g/cm³.", "Measured on AsS (realgar, P21/c): density 3.56 g/cm³ (298 K).", "Measured on AsS (realgar, P21/c): density 3.56 g/cm³.", "Measured on AsS (P21/c): formation enthalpy -34.5 kJ/mol (at 298 K, by fluorine bomb calorimetry).", "Measured on AsS (β, realgar): formation enthalpy -31 kJ/mol (298.15 K).", "Measured on AsS (P21/c): volume 24.99 Å³/atom (293 K, diffraction).", "Measured on AsS (P21/c): volume 24.91 Å³/atom (293 K, diffraction).", "Measured on AsS (P21/c): volume 25.13 Å³/atom (293 K, diffraction)."], "notes_on_the_results": {"notes": ["DFT reaches this structure both by itself and after a learned potential has taken the relaxation's first steps. No distortion of lower symmetry was looked for, except any that an order of spins or orbitals brings, so the crystal may be unstable against one.", "Through their 1 S, As1 and As2 each share a corner with 1 As (As–S–As 103 to 107°). Through its 3 S, As3 shares corners with 3 As (As–S–As 102 to 107°). Through its 3 S, As4 shares an edge with 1 As, and a corner with 1 As (As–S–As 102°).", "The strongest bonds, judged by their lengths, form layers, and the shortest contact between those is S–S at 3.34 Å.", "The crystal lies 24 meV per atom above another structure of this formula, a measured one (COD 4102905) in space group P2_1/c, made of separate As₄S₄ molecules. That structure has a formation energy of −0.163 eV per atom and 25.0 Å³ per atom, and is listed with 32 atoms in its primitive cell. On its own mesh of k-points, that structure's gap is 1.8 eV in r²SCAN+rVV10.", "No moments survive from a start with parallel spins.", "The band gap is indirect, from a point near k = (0.13, 0, 0) to Γ. At their nearest, the two edges' k-points lie 0.11 Å⁻¹ apart. The least direct gap lies at Γ. Here k is in the reciprocal axes of the conventional cell.", "At its size, the gap in r²SCAN+rVV10 is typically 20 to 40% too narrow, by our tests, and can be under half the real one."]}, "run_times": {"relaxation_and_ground_state": ["The learned potential PET-MAD, first guess at the structure, which DFT may not use (64 atoms): 17 s on 4 vCPUs (AMD EPYC).", "r²SCAN+rVV10 single point, 2 runs (64 atoms, 8 k-points, spin-polarised): 25 to 33 s each on 16 vCPUs (AMD EPYC).", "r²SCAN+rVV10 relaxation, 4 runs (64 atoms): from 34 s (30 k-points, 2 steps) to 59 s (12 k-points, 10 steps) on 16 vCPUs (AMD EPYC), summing to 2.8 min.", "r²SCAN+rVV10 single point with band energies, 4 runs (64 atoms, 24 k-points): from 33 s (bands at 4 k-points) to 66 s (bands at 36 k-points) on 16 vCPUs (AMD EPYC), summing to 2.9 min.", "Together these used 1.8 vCPU-hours."]}}